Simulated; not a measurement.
{"formula": "CsSi3As3", "space_group": "Pbam", "property": "electric field gradients and quadrupole couplings", "method": {"name": "r²SCAN+rVV10", "program": "dft", "known_error": "In our tests on 74 crystals, 83 quadrupole couplings of various elements lay typically 10% from the measured ones, and within 25% four times in five, though small ones can be far off."}, "notes": ["The gradients are for atoms at rest. Vzz is the tensor's principal value of largest size. A coupling is the size of eQVzz/h, for the isotope's tabulated quadrupole moment Q (Stone, IAEA, INDC(NDS)-0833, 2021). A site's number counts its element's sites in the structure's order.", "The remaining notes are on the crystal's structure and ground state.", "The gap in r²SCAN+rVV10 is typically 20 to 30% too narrow, by our tests."], "values": {"sites": {"Cs": {"Vzz_1e21_V_per_m2": -8.6, "asymmetry": 0.71, "isotope": "133Cs", "quadrupole_coupling_size_MHz": 0.714, "highest_NQR_line_MHz": 0.145}, "Si1": {"Vzz_1e21_V_per_m2": -3.79, "asymmetry": 0.53}, "Si2": {"Vzz_1e21_V_per_m2": 2.71, "asymmetry": 0.41}, "Si3": {"Vzz_1e21_V_per_m2": -2.53, "asymmetry": 0.16}, "As1": {"Vzz_1e21_V_per_m2": -9.51, "asymmetry": 0.53, "Vzz_axis": "at 67° to its shortest bond (to Si)", "isotope": "75As", "quadrupole_coupling_size_MHz": 71.5, "highest_NQR_line_MHz": 37.4}, "As2": {"Vzz_1e21_V_per_m2": -20.1, "asymmetry": 0.56, "Vzz_axis": "at 89° to its shortest bond (to Si)", "isotope": "75As", "quadrupole_coupling_size_MHz": 151, "highest_NQR_line_MHz": 79.4}, "As3": {"Vzz_1e21_V_per_m2": -11.4, "asymmetry": 0.14, "Vzz_axis": "at 58° to its shortest bond (to Si)", "isotope": "75As", "quadrupole_coupling_size_MHz": 86.0, "highest_NQR_line_MHz": 43.2}}}, "structure": {"cell": {"a": 10.036, "b": 20.604, "c": 3.699}, "sites": [["Cs", "4g", 0.2202, 0.1935, 0], ["Si", "4g", 0.1123, 0.9861, 0], ["Si", "4g", 0.1733, 0.8767, 0], ["Si", "4h", 0.0921, 0.4656, 0.5], ["As", "4g", 0.0865, 0.3925, 0], ["As", "4h", 0.0975, 0.8186, 0.5], ["As", "4h", 0.2189, 0.0371, 0.5]], "relaxed_in": "r²SCAN+rVV10", "starting_structure": "a guess, made by putting other elements into another crystal's structure, and relaxing or resizing it with learned potentials"}, "ground_state": {"method": "r²SCAN+rVV10", "program": "dft", "energy_above_hull_meV_per_atom": 0, "magnetic_order": "none"}, "notes_on_the_results": {"notes": ["By Löwdin's projections, As1's p orbital along the axis of Vzz holds 1.35 electrons, and the two across it 1.10 each on average; As2's p orbital along the axis of Vzz holds 1.51 electrons, and the two across it 1.12 each on average; As3's p orbital along the axis of Vzz holds 1.35 electrons, and the two across it 1.10 each on average. These counts move charge from anions to cations, so they compare only between sites with like neighbours, and to about 0.03 electron. In our tests such counts followed large changes of a gradient, but not always those of about 10%."]}, "run_times": {"this_property": ["r²SCAN+rVV10 single point with electric field gradients (28 atoms, 48 k-points): 26 s on 16 vCPUs (Intel Xeon).", "r²SCAN+rVV10 single point (28 atoms, 48 k-points): 32 s on 16 vCPUs (Intel Xeon).", "Together these used 15 vCPU-minutes."]}}